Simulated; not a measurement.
{"formula": "Tc", "space_group": "P6_3/mmc", "property": "the elastic constants, and the bulk, shear and Young's moduli, in a hybrid", "method": {"name": "small strains in a hybrid, starting from the crystal as relaxed in B3LYP", "program": "dft", "run_in": "B3LYP", "as_run": ["The DFT code strained the relaxed crystal in B3LYP. Its stresses are corrected for a coarse k-mesh by runs of r²SCAN. r²SCAN has next to no gap there, so that correction is rough. With unscreened exchange a metal's shear constants may be further off."], "in_general": "The crystal is strained slightly along each independent direction, in the hybrid that relaxed it and its own magnetic order. Each cell's atoms are relaxed on a coarse k-mesh, and r²SCAN's change of stress on a fine one corrects for that, except in a magnetic or correlated insulator, or where a strain nearly closes r²SCAN's gap. The moduli are Hill's means at 0 K. The DFT code relaxes the crystal and each strained cell's atoms, and gives the stresses. Our own scripts combine them and fit the constants.", "caveats": ["Those differ slightly, which adds to the error of any difference between the runs, and can by itself fail a check."]}, "caution": "Some of these results are doubtful; see the notes after them.", "values": {"bulk_modulus_in_GPa": 306, "shear_modulus_in_GPa": 119, "Young's_modulus_in_GPa": 317}, "structure": {"cell": {"a": 2.763, "c": 4.384}, "sites": [["Tc", "2c", "1/3", "2/3", 0.25]], "relaxed_in": "B3LYP", "starting_structure": "a measured one from the Crystallography Open Database"}, "notes_on_the_results": {"notes": ["The DFT code strained the relaxed crystal in B3LYP. Its stresses are corrected for a coarse k-mesh by runs of r²SCAN. r²SCAN has next to no gap there, so that correction is rough. With unscreened exchange a metal's shear constants may be further off.", "Elastic constants in GPa (atoms relaxed under strains of about 2%, x along a and y in the plane of a and b): C₁₁ = 493, C₁₂ = 230, C₁₃ = 180, C₃₃ = 585, C₄₄ = 84.4.", "A polycrystal, by Hill's mean: bulk modulus 306 GPa, shear modulus 119 GPa, Young's modulus 317 GPa, Poisson's ratio 0.33.", "A strain moves atoms by up to 0.08 Å, so a constant may depend on the strain's size.", "With 2,560 k-points on the coarse mesh in place of 1,764, the bulk and shear moduli are 307 and 116 GPa, and single strains' stiffnesses move by up to 4%.", "Held at the hybrid's lattice and not its own, and with its atoms relaxed, r²SCAN gives a bulk modulus of 290 GPa and a shear modulus of 118 GPa."], "on_the_method": {"caveats": ["With 2,560 k-points on the coarse mesh in place of 1,764, the bulk and shear moduli are 307 and 116 GPa, and single strains' stiffnesses move by up to 4%."]}}, "run_times": {"this_calculation": ["r²SCAN relaxation in a fixed cell for the elastic constants, 5 runs (2 atoms, 15,979 k-points): from 5 s (1 step) to 78 s (10 steps) on 16 vCPUs (AMD EPYC), summing to 2.6 min.", "B3LYP relaxation in a fixed cell for the elastic constants, 4 runs (2 atoms, 1,764 k-points): from 29 s (1 step) to 11 min (5 steps) on 16 vCPUs, summing to 20 min.", "r²SCAN single point for the elastic constants, 8 runs (2 atoms): from 4 s (1,764 k-points) to 10 s (2,560 k-points) on 4 vCPUs (AMD EPYC), summing to 56 s.", "r²SCAN single point for the elastic constants, 2 runs (2 atoms, 15,979 k-points): 6 to 8 s each on 4 vCPUs (AMD EPYC).", "r²SCAN single point for the elastic constants, 2 runs (2 atoms, 15,979 k-points): 8 to 11 s each on 16 vCPUs (AMD EPYC).", "B3LYP single point for the elastic constants, 4 runs (2 atoms, 2,560 k-points): 1.9 to 3.4 min each on 16 vCPUs (AMD EPYC), summing to 9.9 min.", "Together these used 8.9 vCPU-hours."]}}